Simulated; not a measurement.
{"formula": "P4O6S", "space_group": "P2_1/c", "property": "orbital make-up of the electronic states", "method": {"name": "r²SCAN+rVV10, with Löwdin's projections of the states", "program": "our DFT code", "known_error": "In our tests on 61 crystals, our DFT code and VASP agreed within 0.05 eV on a centre and 1 point on a share nine times in ten, but another choice of orbitals often changes a share by 10 to 60% of itself, and typically moves a centre by 0.1 eV, or by 0.3 for an early metal's d and 0.7 for a metal's p."}, "notes": ["Our DFT code projects the states on free atoms' orbitals, made orthogonal by Löwdin's method, and our own script averages over energy, so counts and shares are approximate.", "A shell's centre is the mean energy of the middle 80% of its filled states, over all its element's atoms, and its marks are the means around their 10% and 90% points. Its count includes its share of the bonds, so a formally empty shell has one too.", "What a shell has below the lowest energy that is counted, as in the 2s bands of N, O and F, is left out, so its count can be short.", "Energies are from the valence-band top, and states are counted down to −12 eV. A shell may have gaps between its marks, so its centre is a mean and needn't be a level. Weight in a distant band can pull a mark far out, and the centre too.", "The shares of the highest filled and the lowest empty state are means over any states that are degenerate with them. Those within 0.3 eV can differ, since a flatter band nearby can outweigh that state.", "The rest of the states lies in shells that aren't named, such as most elements' outer s, or in no orbital, as between the atoms.", "The remaining notes are on the crystal's structure and ground state.", "In a crystal of molecules, the gap in r²SCAN+rVV10 was typically 35 to 45% narrower than by G₀W₀ in our tests."], "values": {"filled_shells": {"P 3p": {"electrons_per_atom": 1.6, "centre_eV": -4.74, "lower_mark_eV": -9.0, "upper_mark_eV": -0.6}, "O 2p": {"electrons_per_atom": 4.6, "centre_eV": -4.89, "lower_mark_eV": -8.6, "upper_mark_eV": -2.6}, "S 3p": {"electrons_per_atom": 4.5, "centre_eV": -1.58, "lower_mark_eV": -4.9, "upper_mark_eV": -0.3}}, "shares_within_0.3_eV_of_the_valence_band_top_percent": {"S 3p": 39, "P 3p": 30, "O 2p": 12, "the rest": 19}, "shares_within_0.3_eV_of_the_conduction_band_bottom_percent": {"P 3p": 72, "S 3p": 2, "O 2p": 2, "the rest": 24}, "shares_of_the_highest_filled_state_percent": {"P 3p": 34, "S 3p": 30, "O 2p": 13, "the rest": 24}, "shares_of_the_lowest_empty_state_percent": {"P 3p": 73, "S 3p": 1, "O 2p": 1, "the rest": 24}}, "structure": {"cell": {"a": 8.159, "b": 9.072, "c": 9.447, "beta": 89.97}, "sites": [["P", "4e", 0.0276, 0.0427, 0.2705], ["P", "4e", 0.2991, 0.6113, 0.9016], ["P", "4e", 0.3134, 0.2111, 0.3515], ["P", "4e", 0.3264, 0.0053, 0.1094], ["O", "4e", 0.0981, 0.5832, 0.8718], ["O", "4e", 0.1105, 0.1894, 0.3304], ["O", "4e", 0.122, 0.0152, 0.1249], ["O", "4e", 0.3511, 0.0597, 0.4405], ["O", "4e", 0.3633, 0.614, 0.7361], ["O", "4e", 0.3732, 0.1605, 0.192], ["S", "4e", 0.2039, 0.5514, 0.2444]], "relaxed_in": "r²SCAN+rVV10", "starting_structure": "a calculated one from the Materials Project"}, "ground_state": {"method": "r²SCAN+rVV10", "program": "our DFT code", "energy_above_hull_meV_per_atom": 128, "magnetic_order": "none"}, "run_times": {"this_property": ["Our DFT code, r²SCAN+rVV10 single point with density of states (44 atoms, 3×3×3 k-mesh, 252-point k-mesh for the density of states): 3.7 min on 16 vCPUs (Intel Xeon)."]}}